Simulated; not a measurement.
{"formula": "Mg2PtGaO6", "space_group": "R3", "property": "magnetic ground state among collinear orders", "method": {"name": "r²SCAN", "program": "dft", "known_error": "On oxides and halides that come out as metals without a U in our tests, it told rightly whether a magnet has a net moment or is an antiferromagnet in 25 of 44, and gave moments to 32 of 38 that have no magnetic order. Its competing phases and elements may have used any of our builds. Put on one zero, their energies agreed within 0.13 meV per atom in nine of ten, but about one magnetic run in fifty ended in another state."}, "notes": ["The moments are spins alone, and a site's is that within a sphere whose radius is about 0.4 of its atom's shortest bond.", "A label such as O1 counts that element's sites, in the structure's order.", "The values with spin–orbit coupling rest on a further run, with no atom moved and the spins started along c. All the others leave it out.", "Without a U, r²SCAN can turn an insulating oxide or halide with moments into a metal.", "r²SCAN can give a metal moments that are too large, or that the real one lacks, and can choose the wrong order."], "caution": "Some of these results are doubtful; see the notes after them.", "structure": {"cell": {"a": 5.104, "c": 13.566}, "sites": [["Mg", "3a", 0, 0, 0], ["Mg", "3a", 0, 0, 0.494], ["Pt", "3a", 0, 0, 0.6986], ["Ga", "3a", 0, 0, 0.2082], ["O", "9b", 0.0362, 0.6835, 0.2729], ["O", "9b", 0.0417, 0.3509, 0.7741]], "relaxed_in": "r²SCAN", "starting_structure": "a calculated one from the Alexandria database"}, "values": {"magnetic_order": "ferromagnetic", "kind_of_order_is_decided_in_this_method": true, "net_moment_μB_per_formula_unit": 0.9, "magnetisation_T": 0.1, "site_moments_μB": {"Pt": 0.26, "O1": 0.07, "O2": 0.11}, "spin_polarisation_at_fermi_level_percent": -47, "with_spin_orbit": {"sizes_of_spin_moments_μB": {"Pt": 0.0}, "net_spin_moment_μB_per_formula_unit": 0.0}, "without_it_on_the_same_k_points": {"sizes_of_spin_moments_μB": {"Pt": 0.26}, "net_spin_moment_μB_per_formula_unit": 0.89}, "list_of_orders": [{"order": "parallel spins", "energy_meV_per_magnetic_atom": 0}, {"order": "spins opposed in none of the Pt–Pt pairs at 5.10 Å and all at 5.40 Å", "energy_meV_per_magnetic_atom": 2.9}, {"order": "spins opposed in 2/3 of the Pt–Pt pairs at 5.10 Å and 1/3 at 5.40 Å", "energy_meV_per_magnetic_atom": 5.3}, {"order": "no moments", "energy_meV_per_magnetic_atom": 9.6}]}, "ground_state": {"method": "r²SCAN", "program": "dft", "energy_above_hull_meV_per_atom": 97}, "notes_on_the_results": {"notes": ["By their coarse meshes of k-points, the list's energies can be several meV off.", "The polarisation is averaged over about 0.1 eV, and is negative since it favours the minority spin.", "This is the lowest state found from eight collinear starts. The list's distances and energies, per Pt, are from rougher runs with fewer k-points, on the structure relaxed from parallel spins. With the full k-points, and relaxed only where that promised a gain, the best other state lies 5.5 meV per Pt higher.", "It isn't a half-metal: the majority spin has a gap of 2.57 eV, but the Fermi level lies 0.05 eV below it.", "Its states at the Fermi level have no value with spin–orbit coupling, since the ground state and the further runs with it and without it don't all have the same net moment, which may or may not be the coupling's doing.", "The moments vanish in a run with spin–orbit coupling, so the magnetic order that is given may exist only without it."]}}